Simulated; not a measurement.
{"formula": "UO2Cl2", "space_group": "Pnma", "property": "Bader charges", "method": {"name": "r²SCAN, with Bader's analysis of the density", "program": "our DFT code", "known_error": "In our tests on over 100 crystals, our DFT code's and VASP's mean charges of an element differed by 0.01 e in the median, and by about 0.3 e at most, in perchlorates, where our DFT code's match a calculation with all the electrons."}, "notes": ["Sites are numbered by element in the order of the structure's list, and are given only where an element's atoms differ by 0.05 e or more.", "A Bader charge is not an oxidation state: in a salt it's usually smaller, and in an alloy it also counts how the atoms share the space.", "Our own script averages the atoms' charges, and gives any maximum of the density on a bond between two like atoms of a non-metal or metalloid to those atoms.", "The values leave out spin–orbit coupling.", "The remaining notes are on the crystal's structure and ground state.", "Where empty 5f levels set the gap, that in r²SCAN can be far narrower than a hybrid functional's, and we haven't tested it against measurement.", "With spin–orbit coupling a gap in r²SCAN is usually too narrow, so it needn't be nearer the real one than the gap without."], "values": {"mean_charges_e": {"U": 2.94, "O": -0.9, "Cl": -0.57}, "charges_of_unlike_sites_e": {"O1": -0.81, "O2": -0.99}, "mean_basin_volumes_Å3": {"U": 15.6, "O": 16.7, "Cl": 29.1}}, "structure": {"cell": {"a": 5.792, "b": 8.471, "c": 8.79}, "sites": [["U", "4c", 0.0665, 0.25, 0.0699], ["O", "4c", 0.2999, 0.25, 0.9449], ["O", "4c", 0.3334, 0.25, 0.2908], ["Cl", "8d", 0.1824, 0.558, 0.1256]], "relaxed_in": "r²SCAN", "starting_structure": "a measured one from the Crystallography Open Database"}, "ground_state": {"method": "r²SCAN", "program": "our DFT code", "energy_above_hull_meV_per_atom": 0, "magnetic_order": "none"}, "run_times": {"this_property": ["Our DFT code, r²SCAN single point with Bader charges (20 atoms, 90 k-points): 49 s on 4 vCPUs (AMD EPYC)."]}}